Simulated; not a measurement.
{"formula": "La3TaO7", "space_group": "Cmcm", "property": "band gap", "method": {"name": "HSE06, without phonons or spin–orbit coupling, but for the values that name the coupling", "program": "dft", "known_error": "In our tests on 35 oxides of early transition metals to which it gave over 4 eV, HSE06's gap was always wider than the measured one, mostly an edge of absorption, by 1.0 eV on average."}, "notes": ["The change that spin–orbit coupling makes to the gap is from HSE06 made self-consistent with it.", "Coordinates of k are in the reciprocal axes of the conventional cell."], "caution": "The crystal's structure or ground state is in some doubt; see the notes after the results.", "values": {"band_gap_eV": 5.03, "gap_type": "indirect", "valence_top_at": "zone-boundary point k = (1, 0, 0)", "conduction_bottom_at": "zone-boundary point k = (0.5, 0.5, 0)", "least_direct_gap_eV": 5.13, "least_direct_gap_at": "zone-boundary point k = (1, 0, 0)", "band_gap_with_spin_orbit_eV": 5.0, "least_direct_gap_with_spin_orbit_eV": 5.09}, "measured": ["Measured: band gap 4.6 eV (orthorhombic weberite)."], "structure": {"cell": {"a": 11.198, "b": 7.58, "c": 7.778}, "sites": [["La", "4a", 0, 0, 0], ["La", "8g", 0.2269, 0.2982, 0.25], ["Ta", "4b", 0, 0.5, 0], ["O", "4c", 0, 0.4375, 0.25], ["O", "8g", 0.1301, 0.0246, 0.25], ["O", "16h", 0.1242, 0.315, 0.533]], "relaxed_in": "r²SCAN", "starting_structure": "a calculated one from the Materials Project"}, "ground_state": {"method": "r²SCAN", "program": "dft", "energy_above_hull_meV_per_atom": 0, "band_gap_eV": 3.98, "band_gap_with_spin_orbit_eV": 3.95, "magnetic_order": "none"}, "notes_on_the_results": {"notes": ["The remaining notes are on the crystal's structure and ground state.", "Learned potentials relaxed some other structures of this formula and put them higher, and DFT didn't calculate them, so one may still be lower."]}, "run_times": {"this_property": ["HSE06 single point with band energies, 2 runs (22 atoms, 3×3×3 k-mesh): 1.7 min (bands at 2 k-points) and 1.9 min (bands at 4 k-points) on 16 vCPUs.", "HSE06+SOC single point with band energies (22 atoms, 3×3×3 k-mesh, bands at 2 k-points): 25 min on 16 vCPUs (Intel Xeon).", "Together these used 7.7 vCPU-hours."]}}